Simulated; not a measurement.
{"property": "binding of a point defect to a dislocation", "host": "Ge", "host_structure": "diamond-cubic", "dislocation": "90° Shockley partial", "burgers_vector": "1/6⟨112⟩, 2.32 Å long", "line": "⟨110⟩", "glide_plane": "{111}", "form": "glide set, with the double-period reconstruction", "defect": "Pb in place of Ge", "series": ["Substitutes for Ge, and its vacancy, at the 90° Shockley partial (double period) in Ge, by defect", "Pb in place of Ge at the dislocations of Ge, by dislocation", "Substitutional Pb at the 90° Shockley partial (double period) in diamond-cubic elements, by host"], "definition": "The defect's energy in the perfect crystal less that at its best place found at the core, each over the same cell without it, so that a positive value means attraction. The defect is defined by the atoms added and removed, and may take any shape. The main value has the Fermi level at the middle of each method's own gap, and on each side the charge that HSE06 makes stable there, among those found. The cores' own bands keep their filling.", "cell": "A periodic cell of 576 atoms, 16.1 Å long along the line, has two straight dislocations of opposite sign, joined by a ribbon of intrinsic stacking fault. Each lies 20 Å from the nearest other, and the cell was strained to cancel its mean stress, except along the line. One dislocation takes the defect.", "method": "Plane-wave PAW DFT in our DFT code, at 0 K, with no vibrations or spin–orbit coupling. Every run has a cutoff of 330 eV (the middle of its fade, and below the program's default for many elements), with our DFT code's larger frozen core for Ge, and Gaussian smearing of 0.01 eV. r²SCAN relaxed the structures, at its own lattice. The values in HSE06 and a dielectric-dependent r²SCAN hybrid (5.6% exact exchange, which is 1/ε∞ in r²SCAN) are single points on those. Each supercell's energy follows our DFT code's search for lower electronic states, magnetic ones included. The reference is a perfect supercell of 576 atoms with the same length along the line. Forces are under 0.02 eV/Å, at the k-point (¼, ¼, ¼). Charged cells have Kumagai and Oba's correction, with r²SCAN's static permittivity (a mean of 17.7), and the two cells are aligned by the potential at the atoms farthest from the cores. A charge counts only where our own test finds its carriers bound to the defect, and not spread through the cell or along a core. A carrier that only a hybrid's own relaxation would trap is missed.", "search": "At the core the learned potential PET-MAD made 79 relaxations, from unlike sites and from random leaps. At each charge of the main search another learned potential relaxed 59 starts. DFT relaxed 12 structures: the lowest of those and some sites picked for their strain or bonding, and at other charges its own lowest and some with a bond opened. The perfect crystal was searched likewise, with 3 in DFT.", "known_errors": "This kind of calculation missed its small check against measurements. In Si, r²SCAN binds neutral O 44% and neutral B 90% more strongly than measured, and neutral Au 53% more weakly, though measurements average over sites. A weaker check of sites, mostly against images of nitride alloys, passed with 9 of 10: in eight cases in GaN, AlN and diamond (four from one experiment) r²SCAN puts the solute on the observed side of the core, as its size alone would, and in GaN it picks the dislocation that gathers more Al, but not the one that gathers more Mg. Binding energies in other hosts, and the charge levels, are unchecked. In 15 repeats, a cell with 1.8 times the atoms changed r²SCAN's binding by 0.025 eV (3%) on average, and by up to 0.08 eV (20%) for a charged dopant in GaAs. In 5, a longer line changed it by 0.016 eV (1%) on average. In 29 random cases, two searches from different seeds, one twice as wide and neither with exchanges of atoms, gave main values within 0.05 eV in 25. For a vacancy and an interstitial in SiC they differed by 0.6 and 0.7 eV (19 and 66%). In 6 cases the energy at some charge differed by over 0.1 eV, so the other charges and the levels are less sure. On 67 bindings in 14 semiconductors, r²SCAN in VASP differed by 0.024 eV (2%) on average, and at most by 0.18 eV (43%), for Cu in InP. That leaves out five in which VASP ended in another spin state, and those in which it gave no value. In 58 tests of r²SCAN, PBEsol and RPBE on small cells, these settings gave forces within 0.5% of those at 600 eV with the default cores.", "doubts": ["Some of these results are doubtful; see the notes after them."], "charge": {"at_the_core": 0, "in_the_perfect_crystal": 0}, "binding_energy_eV": {"r²SCAN": 0.51, "HSE06": 0.49, "dielectric-dependent r²SCAN hybrid": 0.52}, "agreement": "All find attraction. They span 0.03 eV, or 6% of their mean size.", "by_charge": {"+2": {"r²SCAN at the core": "leaves holes in a band", "r²SCAN in the perfect crystal": "leaves holes in a band"}, "0": {"r²SCAN at the core": "4 Ge at 2.68–2.75 Å, 0.0 μB", "r²SCAN in the perfect crystal": "4 Ge at 2.64–2.65 Å, 0.0 μB", "binding_eV": {"r²SCAN": 0.51, "HSE06": 0.49}}, "−2": {"r²SCAN at the core": "leaves electrons in a band", "r²SCAN in the perfect crystal": "leaves electrons in a band"}}, "charge_levels": {"about": "Transitions between the charges that count, in eV above the perfect crystal's valence edge, so with no shallow, hydrogen-like ones. HSE06 has only the charges that r²SCAN makes stable in or near its gap, at the core or in the crystal. The core's are given only within the window in which the clean core stays neutral, as judged by the clean array's bands and by opening a bond to trap two carriers.", "r²SCAN": {"crystal's_gap": 0.34, "in_the_perfect_crystal": "none found", "window": [0.02, 0.24], "at_the_core": "none found", "binding_eV_with_the_Fermi_level_at_the_window's_ends": [0.51, 0.51]}, "HSE06": {"crystal's_gap": 0.77, "in_the_perfect_crystal": "none found", "window": [0.04, 0.61], "at_the_core": "none found", "binding_eV_with_the_Fermi_level_at_the_window's_ends": [0.49, 0.49]}}, "by_place": {"about": "r²SCAN's binding at each unlike place that it relaxed, with the charge 0 there and in the perfect crystal.", "columns": ["x from the core's middle (Å)", "y", "the clean site's volume (% over the crystal's)", "nearest atoms", "binding (eV)"], "rows": [[2.4, 3.5, 7.2, "4 Ge at 2.68–2.75 Å", 0.51], [-1.2, 3.6, 5.2, "4 Ge at 2.65–2.74 Å", 0.43], [0.2, 2.8, 7.2, "4 Ge at 2.68–2.72 Å", 0.39], [0.7, -0.6, 0.6, "4 Ge at 2.63–2.74 Å", 0.21], [-9.2, 9.4, 0.2, "4 Ge at 2.64–2.65 Å", 0.02, "between the dislocations"], [-2.2, -3.9, -5.8, "4 Ge at 2.59–2.63 Å", -0.35]]}, "structures_in_r²SCAN": {"about": "Of the main states. Atoms are given in Å from the guest, with z along the line, and at the core y normal to {111}. The crystal's nearest neighbours are 2.46 Å apart. A Löwdin charge depends on its basis, and suits only a comparison of the two places.", "clean_core": {"period_ang": 8.03, "in_8.03_ang_of_line": {"rings_of_3_4_5_or_7_atoms": {"5": 4, "7": 8}, "atoms_without_their_four_usual_neighbours": {}}, "shortest_and_longest_bonds_ang": {"Ge–Ge": [2.4, 2.58]}, "least_and_greatest_bond_angle_deg": [94, 134]}, "at_the_core": {"ang_from_the_core's_middle": 4.2, "side": "away from the extra half-plane (stretched)", "clean_site's_Voronoi_volume_percent_over_the_crystal's": 7.2, "clean_site's_neighbours": {"Ge": 4}, "electron's_potential_energy_at_the_clean_site_over_the_far_atoms'_eV": -0.17, "nearest_atoms": "4 Ge at 2.68–2.75 Å", "ang_off_its_site": 0.06, "host_atoms_that_moved_over_0.3_bonds": 0, "Lowdin_charge_e": 0.17, "moment_added_to_the_cell_muB": 0.0, "atoms": ["Pb 0.00 0.00 0.00", "Ge 1.46 -0.72 2.13", "Ge 1.50 -0.72 -2.12", "Ge 0.03 2.72 0.01", "Ge -2.63 -0.79 0.13", "Ge 0.20 0.17 -4.03", "Ge 1.67 -3.17 1.87", "Ge -3.56 0.09 -1.97", "Ge 0.20 0.17 4.08", "Ge 0.68 -4.10 -0.26", "Ge -1.14 3.49 -2.01", "Ge -1.14 3.48 2.04", "Ge -3.57 0.09 2.19", "Ge 2.39 3.49 0.00", "Ge 3.73 0.20 2.03", "Ge 3.75 0.22 -2.01", "Ge 1.94 -3.15 -2.12"]}, "in_the_perfect_crystal": {"nearest_atoms": "4 Ge at 2.64–2.65 Å", "ang_off_its_site": 0.0, "host_atoms_that_moved_over_0.3_bonds": 0, "Lowdin_charge_e": 0.17, "moment_added_to_the_cell_muB": 0.0, "relaxation_volume_from_the_cell's_pressure_ang3": 15.2, "atoms": ["Pb 0.00 0.00 0.00", "Ge 1.25 -0.88 2.15", "Ge 1.25 -0.88 -2.16", "Ge 0.00 2.64 0.00", "Ge -2.49 -0.88 0.00", "Ge 0.00 0.00 4.05", "Ge 0.00 0.00 -4.06", "Ge 3.52 0.00 2.03", "Ge 2.34 3.32 0.00", "Ge -3.53 0.00 2.03", "Ge -1.17 3.33 2.03", "Ge 3.52 0.00 -2.04", "Ge -2.35 -3.32 0.00", "Ge 1.18 -3.32 2.03", "Ge -3.52 0.00 -2.03", "Ge 1.18 -3.32 -2.04", "Ge -1.17 3.32 -2.03"]}}, "notes_on_the_results": {"doubts": ["Our DFT code warned of gap_may_close in HSE06 and the dielectric-dependent r²SCAN hybrid."]}, "run_times": ["r²SCAN relaxation of the host alone in the dipole's cell, with a search for lower electronic states, in our DFT code (576 atoms): 376 s on 32 vCPUs (AMD EPYC).", "a search of a defect's sites and shapes, with the learned potential PET-MAD, 2 runs (576 atoms): 124 to 166 s each on 16 vCPUs (Intel Xeon).", "r²SCAN relaxation of the defect in the dipole's cell, with a search for lower electronic states, in our DFT code, 12 runs (576 atoms): 28 to 34 s each on one H100.", "relaxations with a learned potential, and not DFT, 6 runs (576 atoms): 5 to 11 s each on one shared H100.", "HSE06 single point of the defect in the dipole's cell, with a search for lower electronic states, in our DFT code (576 atoms): 52 s on one H100.", "HSE06 single point of the host alone in the dipole's cell, with a search for lower electronic states, in our DFT code (576 atoms): 48 s on one H200.", "r²SCAN relaxation of carriers that the clean core traps, in the dipole's cell, with a search for lower electronic states, in our DFT code, 2 runs (576 atoms): 417 to 443 s each on 32 vCPUs (AMD EPYC).", "dielectric-dependent r²SCAN hybrid single point of the defect in the dipole's cell, with a search for lower electronic states, in our DFT code (576 atoms): 66 s on one H100.", "dielectric-dependent r²SCAN hybrid single point of the host alone in the dipole's cell, with a search for lower electronic states, in our DFT code (576 atoms): 61 s on one H200.", "r²SCAN relaxation of the host alone in the perfect supercell, with a search for lower electronic states, in our DFT code (576 atoms): 359 s on 32 vCPUs (AMD EPYC).", "r²SCAN relaxation of the defect in the perfect supercell, with a search for lower electronic states, in our DFT code, 3 runs (576 atoms): 28 to 33 s each on one H100.", "HSE06 single point of the defect in the perfect supercell, with a search for lower electronic states, in our DFT code (576 atoms): 51 s on one H100.", "HSE06 single point of the host alone in the perfect supercell, with a search for lower electronic states, in our DFT code (576 atoms): 46 s on one H200.", "dielectric-dependent r²SCAN hybrid single point of the defect in the perfect supercell, with a search for lower electronic states, in our DFT code (576 atoms): 65 s on one H100.", "dielectric-dependent r²SCAN hybrid single point of the host alone in the perfect supercell, with a search for lower electronic states, in our DFT code (576 atoms): 62 s on one H200."]}